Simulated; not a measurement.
{"formula": "HoYO2Te", "space_group": "P2_1/m", "property": "Bader charges", "method": {"name": "r²SCAN, with Bader's analysis of the density", "program": "our DFT code", "known_error": "In our tests on ten compounds of lanthanides with 4f in the core, our DFT code's charge on the lanthanide was 0.03 to 0.08 e higher than VASP's, and no other element's differed by more."}, "notes": ["A Bader charge is not an oxidation state: in a salt it's usually smaller, and in an alloy it also counts how the atoms share the space.", "Our own script averages the atoms' charges, and gives any maximum of the density on a bond between two like atoms of a non-metal or metalloid to those atoms.", "The values leave out spin–orbit coupling.", "The remaining notes are on the crystal's structure and ground state.", "Ho is calculated as trivalent, with its 4f electrons held in the core, so their moment and levels are left out. Its PAW file is pslibrary's, regenerated with an added f projector that was set by agreement with VASP.", "The gap in r²SCAN is usually too narrow, but the 4f levels that are left out, above all Pr's and Tb's, can really lie inside a wide gap, and make the real one narrower still.", "The ground state's values with spin–orbit coupling are our DFT code's without it, plus the changes that VASP finds in r²SCAN, since our DFT code can't add it with our PAW files that hold 4f electrons in the core."], "structure": {"cell": {"a": 6.744, "b": 4.045, "c": 7.694, "beta": 106.48}, "sites": [["Ho", "2e", 0.1611, 0.25, 0.4114], ["Y", "2e", 0.1676, 0.25, 0.9216], ["O", "2e", 0.9811, 0.25, 0.1237], ["O", "2e", 0.9921, 0.25, 0.62], ["Te", "2e", 0.5472, 0.25, 0.7589]], "relaxed_in": "r²SCAN", "starting_structure": "a calculated one from the Alexandria database"}, "values": {"mean_charges_e": {"Ho": 2.08, "Y": 2.13, "O": -1.43, "Te": -1.36}, "mean_basin_volumes_Å3": {"Ho": 14.8, "Y": 13.9, "O": 13.9, "Te": 44.1}}, "ground_state": {"method": "r²SCAN", "program": "our DFT code", "energy_above_hull_meV_per_atom": 0, "magnetic_order_without_4f_moments": "none"}, "run_times": {"this_property": ["Our DFT code, r²SCAN single point with Bader charges (10 atoms, 200 k-points): 37 s on 4 vCPUs (Intel Xeon)."]}}